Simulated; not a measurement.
{"formula": "Cu2P7", "space_group": "C2/m", "property": "point defect", "of": {"defect": "Cu vacancy", "site": ["Cu", "4i", 0.3809, 0, 0.2061]}, "method": {"name": "r²SCAN supercell at one k-point, searched from several starting structures in PBEsol, corrected for its size, and set against HSE06's band edges", "program": "VASP 6.6.1, with our DFT code for the band edges and the permittivity, and pydefect 0.10.1 for the correction"}, "values": {"host_band_gap_eV": 1.29, "stable_charges": [0, -1], "transition_levels": [{"charges": "0/-1", "above_valence_band_eV": 0.04, "below_conduction_band_eV": 1.24, "kind": "shallow acceptor"}], "formation_energy_with_fermi_level_at_valence_band_top_eV": {"0": 1.05, "-1": 1.09}, "formation_energy_with_fermi_level_in_mid_gap_eV": 0.45, "growth_for_these_energies": {"favours_the_defect": "most", "chemical_potentials_from_elements_at_0_K_eV": {"Cu": -0.58}, "in_equilibrium_with": ["solid CuP₁₀ from the Materials Project"]}, "opposite_growth": {"chemical_potentials_from_elements_at_0_K_eV": {"Cu": -0.26}, "in_equilibrium_with": ["solid CuP₂ from the Materials Project"], "adds_to_formation_energy_eV": 0.32}}, "structure": {"cell": {"a": 12.646, "b": 7.243, "c": 14.646, "beta": 107.51}, "sites": [["Cu", "4i", 0.0337, 0, 0.3557], ["Cu", "4i", 0.1562, 0, 0.9669], ["Cu", "4i", 0.2813, 0, 0.5732], ["Cu", "4i", 0.3809, 0, 0.2061], ["P", "4i", 0.1042, 0, 0.796], ["P", "4i", 0.2233, 0, 0.4074], ["P", "4i", 0.3462, 0, 0.0442], ["P", "4i", 0.472, 0, 0.6445], ["P", "8j", 0.0192, 0.2538, 0.5781], ["P", "8j", 0.0924, 0.2646, 0.0181], ["P", "8j", 0.1195, 0.3425, 0.1692], ["P", "8j", 0.2017, 0.2422, 0.6225], ["P", "8j", 0.2053, 0.2346, 0.7758]], "relaxed_in": "r²SCAN", "starting_structure": "a calculated one from the Materials Project"}, "ground_state": {"method": "r²SCAN", "program": "our DFT code", "energy_above_hull_meV_per_atom": 0, "magnetic_order": "none"}, "notes_on_the_results": {"notes": ["Charges from +3 to −1 were calculated, in a supercell of 108 atoms whose images lie 12.6 Å apart. There, at one mean-value k-point, away from Γ, VASP relaxed 13 defect structures with PBEsol, and then, with r²SCAN, the best at each charge that the defect held. A relaxation stops, often at its first step in the second functional, once it is predicted to gain under 4 meV more in the first or 8 meV in the second, and that gain is counted. One that runs out of steps may have up to 50 meV left. The size correction (after Kumagai and Oba) uses a static permittivity of 12.8 to 13.3 by axis. Of three sites it is on the one that is lowest at a charge of +1, by 0.17 and 0.37 eV in PBEsol. Its other charges were started only there, and on another site its levels may differ. Of the four sites that Cu has, only three were calculated.", "Aligned by the mean electrostatic potential, HSE06's valence-band top lies 0.43 eV below r²SCAN's, and its conduction-band bottom 0.04 eV above r²SCAN's, whose gap is 0.82 eV with the supercell's settings. Unless it is said below, a deep level stays put while those edges move, so its depth changes by that edge's shift.", "The level (0/−1) is shallow: no deeper state of its hole was found by a search that began in PBEsol, and a hydrogen-like model with a calculated band mass of 0.55 free-electron masses binds it by roughly 0.043 eV.", "At a charge of −1, its 4 nearest P (at first 2.26 to 2.41 Å away) move by under 0.05 Å on average.", "With the Fermi level less than 0.19 eV below the conduction-band bottom its energy is below zero, so it would form until it had pushed the Fermi level back.", "The remaining notes are on the crystal's structure and ground state.", "At its size, the gap in r²SCAN is typically 20 to 40% too narrow, by our tests, and can be under half the real one."], "on_the_method": {"known_error": "This sort of defect wasn't checked systematically, but donors' levels deeper than 0.1 eV were 0.4 eV from measured ones on average, and anion vacancies' 0.6 eV; formation energies were 0.5 eV off for Schottky and Frenkel pairs, nearly all in halides, and a like calculation of neutral oxygen vacancies was 0.8 eV off."}}, "run_times": {"this_property": ["Our DFT code, r²SCAN single point (36 atoms, 15 k-points): 27 s on 4 vCPUs (Intel Xeon Platinum 8223CL).", "Our DFT code, HSE06 single point with band energies (36 atoms, 30 k-points, bands at 1 k-point): 8.2 min on 32 vCPUs (Intel Xeon).", "Our DFT code, r²SCAN single point with band energies (36 atoms, 32 k-points, bands at 4 k-points): 19 s on 4 vCPUs (AMD EPYC 9R45).", "Our DFT code, r²SCAN DFPT Γ-point phonons, permittivity and Born charges with their ground state (36 atoms, 64 k-points, further k-points of its own for the field's response): 10 min on 16 vCPUs (Intel Xeon 6975P-C).", "pydefect, finite-size charge corrections, 12 runs: 2 to 5 s each on 4 vCPUs, summing to 31 s.", "Its runs, timed or not, include those on the perfect crystal, and any on an element, but not those behind its hull of competing phases."]}}